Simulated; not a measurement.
{"formula": "AgAuF4", "space_group": "I4/mcm", "property": "point defect", "of": {"defect": "Cl on F's site"}, "method": {"name": "r²SCAN supercell at one k-point, searched from several starting structures in PBEsol, corrected for its size, and set against HSE06's band edges", "program": "VASP 6.6.1, with our DFT code for the band edges and the permittivity, and pydefect 0.10.1 for the correction", "known_error": "This sort of defect wasn't checked systematically, but donors' levels deeper than 0.1 eV were 0.4 eV from measured ones on average, and anion vacancies' 0.6 eV; formation energies were 0.5 eV off for Schottky and Frenkel pairs, nearly all in halides, and a like calculation of neutral oxygen vacancies was 0.8 eV off."}, "notes": ["Charges from +2 to −2 were calculated, in a supercell of 60 atoms whose images lie 10.5 Å apart. There, at one mean-value k-point, away from Γ, VASP relaxed 14 defect structures with PBEsol, and then, with r²SCAN, the best at each charge that the defect held. A relaxation stops, often at its first step in the second functional, once it is predicted to gain under 4 meV more in the first or 8 meV in the second, and that gain is counted. One that runs out of steps may have up to 50 meV left. The size correction (after Kumagai and Oba) uses a static permittivity of 5.6 to 6.9 by axis.", "The band edges are HSE06's, by our DFT code, 2.7 eV apart. Aligned by the mean electrostatic potential, HSE06's valence-band top lies 0.91 eV below r²SCAN's, and its conduction-band bottom 0.59 eV above r²SCAN's, whose gap is 1.17 eV with the supercell's settings. These values leave out spin–orbit coupling, which narrows the ground state's gap by 0.03 eV. Unless it is said below, a deep level stays put while those edges move, so its depth changes by that edge's shift.", "An electron that might trap itself beside it wasn't sought. Only the nearest neighbours are listed, so longer bonds may be left out.", "The remaining notes are on the crystal's structure and ground state.", "r²SCAN puts Cu's and Ag's filled d levels too high, so such a compound's gap is typically 1 to 2 eV too narrow, and can close."], "caution": "Some of these results are doubtful; see the notes after them.", "values": {"stable_charges": null, "transition_levels": null, "formation_energy_with_fermi_level_at_valence_band_top_eV": null, "formation_energy_with_fermi_level_in_mid_gap_eV": null}, "structure": {"cell": {"a": 5.731, "c": 10.746}, "sites": [["Ag", "4a", 0, 0, 0.25], ["Au", "4d", 0, 0.5, 0], ["F", "16l", 0.1709, 0.6709, 0.1277]], "relaxed_in": "r²SCAN", "starting_structure": "a measured one from the Crystallography Open Database"}, "ground_state": {"method": "r²SCAN", "program": "our DFT code", "energy_above_hull_meV_per_atom": 0, "magnetic_order": "none"}, "notes_on_the_results": {"notes": ["The defect's levels aren't settled, since at a charge of −2 a run didn't finish or didn't settle.", "The study goes on without counting those runs of the defect, so none of the numbers below is settled. That leaves no calculated state at a charge of −2, though one there may be stable. It may lie far lower, so any formation energy below may be far too high, and any charge beyond those that were calculated is a guess. As the Fermi level rises through the gap, the defect's charge goes from +1 to 0. (+1/0) lies 0.19 eV above the valence-band top and 2.48 eV below the conduction-band bottom: its hole traps itself on and around one Ag (one with 1 Cl and 3 F neighbours), though it is at the point of spreading. That comes from the closed shell's own orbital, counted from the band edge, which avoids the self-interaction that spreads such a carrier. This level moves with that edge, so HSE06's shift is no part of its depth. In our tests a carrier that spreads this far over its neighbours came out 0.2 to 0.3 eV too deep in a cell of the usual size. This study doesn't try the perfect crystal, which may trap a hole as deeply by itself.", "At a charge of 0, it has 1 Au at 2.23 Å and 2 Ag at 2.52 Å, where F had 1 Au at 1.95 Å and 2 Ag at 2.50 Å. At a charge of +1 the defect has the trapped hole. 29% of its orbital is on one Ag, with 26% on another Ag and 11% on one Cl nearby. The first Ag's 3 bonds to F, of 2.40 to 2.46 Å, change by between −0.05 and +0.01 Å, and its bond to Cl, of 2.52 Å, shortens by 0.02 Å.", "Formation energy, not settled: 0.71 eV with the Fermi level in mid-gap (0.52 eV at the valence-band top and 0.71 eV at the conduction-band bottom), under the conditions of growth that favour the defect most, with chemical potentials, counted from the elements at 0 K, of −1.20 eV for Cl and −1.81 eV for F, in equilibrium with elemental Au, Cl₂ gas at 1000 K and 1 bar and solid AgF from our own calculations.", "At a charge of +1 the defect can capture an electron from the conduction-band bottom, which frees 2.48 eV. Its luminescence isn't settled, since its levels aren't, so these numbers are only for information. The atoms then move, by 1.6 amu^½ Å in mass-weighted distance, and give 0.18 eV to phonons, so the emission peaks at 2.30 eV. Of that relaxation, 0.13 eV is the correction for the cell's size, mostly for the ions' polarisation beyond it. The motion and its forces are only those within the cell. They relax too little within the cell for the phonons' energy to be told from noise, but by a classical estimate the band is 0.23 eV wide at half its height at 300 K. As it came, that energy is 34 meV, for a Huang–Rhys factor of 5.2, which is only for information. The two states' parabolas cross 7.4 eV up, which is the classical barrier to capture without light. Any error in HSE06's gap passes into these energies.", "At a charge of −2 at least one starting structure didn't settle, or rearranged the whole cell, and is left out."]}, "run_times": {"this_property": ["Our DFT code, r²SCAN single point, 2 runs (12 atoms): 8 s (75 k-points) and 9 s (245 k-points) on 4 vCPUs (AMD EPYC).", "Our DFT code, HSE06 single point with band energies (12 atoms, 5×5×5 k-mesh, bands at 1 k-point): 54 s on 16 vCPUs (AMD EPYC).", "Our DFT code, r²SCAN single point with band energies (12 atoms, 5×5×5 k-mesh, bands at 4 k-points): 8 s on 4 vCPUs (AMD EPYC).", "Our DFT code, r²SCAN DFPT Γ-point phonons, permittivity and Born charges with their ground state (12 atoms, 147 k-points, further k-points of its own for the field's response): 42 s on 16 vCPUs (AMD EPYC).", "pydefect, finite-size charge corrections, 16 runs: 2 to 4 s each on 4 vCPUs (AMD EPYC), summing to 49 s.", "Its runs, timed or not, include those on the perfect crystal, and any on an element, but not those behind its hull of competing phases."]}}